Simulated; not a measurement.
{"formula": "Ba2In5As5", "space_group": "Pnma", "property": "orbital make-up of the electronic states", "method": {"name": "r²SCAN+rVV10, with Löwdin's projections of the states", "program": "our DFT code", "known_error": "In our tests on 61 crystals, our DFT code and VASP agreed within 0.05 eV on a centre and 1 point on a share nine times in ten, but another choice of orbitals often changes a share by 10 to 60% of itself, and typically moves a centre by 0.1 eV, or by 0.3 for an early metal's d and 0.7 for a metal's p."}, "notes": ["Our DFT code projects the states on free atoms' orbitals, made orthogonal by Löwdin's method, and our own script averages over energy, so counts and shares are approximate.", "A shell's centre is the mean energy of the middle 80% of its filled states, over all its element's atoms, and its marks are the means around their 10% and 90% points. Its count includes its share of the bonds, so a formally empty shell has one too.", "Energies are from the valence-band top, and states are counted down to −17 eV. A shell may have gaps between its marks, so its centre is a mean and needn't be a level. Weight in a distant band can pull a mark far out, and the centre too.", "The shares of the highest filled and the lowest empty state are means over any states that are degenerate with them. Those within 0.3 eV can differ, since a flatter band nearby can outweigh that state.", "The rest of the states lies in shells that aren't named, such as most elements' outer s, or in no orbital, as between the atoms. Most metals' empty p shells aren't projected on, so their neighbours' counts and shares take in part of that weight.", "The empty d shell of Ba is projected on for the shares, and not for the counts.", "The d shell of Ba is wide enough to take in part of the neighbours' states, so its weight in the filled states can be too high.", "These states are calculated without spin–orbit coupling, which would split Ba 5p and In 5p."], "caution": "The crystal's structure or ground state is in some doubt; see the notes after the results.", "structure": {"cell": {"a": 17.58, "b": 4.297, "c": 18.003}, "sites": [["Ba", "4c", 0.0204, 0.25, 0.1212], ["Ba", "4c", 0.0423, 0.25, 0.6308], ["In", "4c", 0.1577, 0.25, 0.3118], ["In", "4c", 0.1729, 0.25, 0.9417], ["In", "4c", 0.2893, 0.25, 0.6269], ["In", "4c", 0.3116, 0.25, 0.279], ["In", "4c", 0.329, 0.25, 0.9719], ["As", "4c", 0.0822, 0.25, 0.4428], ["As", "4c", 0.1036, 0.25, 0.8093], ["As", "4c", 0.3042, 0.25, 0.1258], ["As", "4c", 0.3861, 0.25, 0.5118], ["As", "4c", 0.3935, 0.25, 0.7366]], "relaxed_in": "r²SCAN+rVV10", "starting_structure": "a measured one from the Crystallography Open Database"}, "values": {"filled_shells": {"Ba 5p": {"electrons_per_atom": 6.0, "centre_eV": -14.08, "lower_mark_eV": -14.4, "upper_mark_eV": -13.1}, "In 5s": {"electrons_per_atom": 1.1, "centre_eV": -5.93, "lower_mark_eV": -10.6, "upper_mark_eV": -2.6}, "In 5p": {"electrons_per_atom": 1.8, "centre_eV": null, "lower_mark_eV": null, "upper_mark_eV": -1.4}, "As 4s": {"electrons_per_atom": 1.6, "centre_eV": -10.76, "lower_mark_eV": -12.6, "upper_mark_eV": -6.7}, "As 4p": {"electrons_per_atom": 4.1, "centre_eV": -2.77, "lower_mark_eV": -5.8, "upper_mark_eV": -1.2}}, "shares_within_0.3_eV_of_the_valence_band_top_percent": {"As 4p": 59, "In 5p": 18, "In 5s": 11, "Ba 5d": 8, "As 4s": 1, "the rest": 3}, "shares_within_0.3_eV_of_the_conduction_band_bottom_percent": {"In 5s": 25, "Ba 5d": 24, "As 4p": 15, "As 4s": 12, "In 5p": 12, "the rest": 12}, "shares_of_the_highest_filled_state_percent": {"As 4p": 61, "In 5p": 15, "In 5s": 12, "Ba 5d": 7, "As 4s": 1, "the rest": 4}, "shares_of_the_lowest_empty_state_percent": {"Ba 5d": 22, "As 4s": 20, "In 5s": 19, "In 5p": 12, "As 4p": 10, "the rest": 17}}, "ground_state": {"method": "r²SCAN+rVV10", "program": "our DFT code", "energy_above_hull_meV_per_atom": 0, "magnetic_order": "none"}, "notes_on_the_results": {"notes": ["Part of In 5p lies far down, among the s bands, which pull its lower mark down to −11.2 eV, and can pull its centre too, which comes out at −4.38 eV, so neither is given as a value.", "The highest energy at which Ba 5p holds most of the states is −13.53 eV, and the next band begins 1.25 eV above that.", "The remaining notes are on the crystal's structure and ground state.", "In r²SCAN+rVV10, a gap as narrow as this crystal's is often half the real one, or less."]}, "run_times": {"this_property": ["Our DFT code, r²SCAN+rVV10 single point with density of states, 2 runs (48 atoms, 63 k-points, 156-point k-mesh for the density of states): 5.8 to 6.9 min each on 16 vCPUs (AMD EPYC).", "Of these, the runs added for the analysis of the shells (methods run: r²SCAN+rVV10) used 94 vCPU-minutes.", "Of these, the runs added for the analysis of the band edges (methods run: r²SCAN+rVV10) used 1.8 vCPU-hours.", "A calculation may also rest on runs that weren't added for it."]}}